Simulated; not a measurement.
{"formula": "BaZnO2", "space_group": "Pnma", "property": "band gap under pressure", "method": {"name": "r²SCAN, from cells of slightly less and more volume with the shape and atoms relaxed, at 0 K", "program": "dft", "known_error": "In our tests of r²SCAN on nine mostly stiff crystals without moments, the gap's dE/d ln V was on average 1.0 eV from the measured one and its dE/dP 7 meV per GPa, though a soft crystal's error per GPa can be many times that."}, "notes": ["The remaining notes are on the crystal's structure and ground state.", "The gap in r²SCAN is typically 20 to 30% too narrow, by our tests."], "caution": "The crystal's structure or ground state is in some doubt; see the notes after the results.", "values": {"gap_slope_with_pressure_meV_per_GPa": 27.1, "gap_slope_with_log_volume_eV": -2.11, "least_direct_gap_slope_with_log_volume_eV": -3.2, "hydrostatic_bulk_modulus_GPa": 78.0}, "structure": {"cell": {"a": 6.021, "b": 3.486, "c": 12.434}, "sites": [["Ba", "4c", 0.0722, 0.25, 0.1576], ["Zn", "4c", 0.3946, 0.25, 0.9286], ["O", "4c", 0.2012, 0.25, 0.5129], ["O", "4c", 0.2497, 0.25, 0.7954]], "relaxed_in": "r²SCAN", "starting_structure": "a calculated one from the Alexandria database"}, "ground_state": {"method": "r²SCAN", "program": "dft", "energy_above_hull_meV_per_atom": 42, "band_gap_eV": 2.89, "magnetic_order": "none"}, "notes_on_the_results": {"notes": ["With 2% less and more volume (steps of 0.02 in ln V), and the shape and atoms relaxed, the pressure changes by +1.63 and −1.49 GPa, which is a bulk modulus of 78.0 GPa. Each 1% of volume changes a by 0.39%, b by 0.22% and c by 0.38%.", "The r²SCAN gap changes by +41 meV when squeezed and by −43 meV when stretched, so dE/d ln V is −2.11 eV and dE/dP is 27.1 meV per GPa.", "The least direct gap changes by +63 meV when squeezed and by −65 meV when stretched, so its dE/d ln V is −3.20 eV and its dE/dP is 41.1 meV per GPa.", "The remaining notes are on the crystal's structure and ground state.", "The crystal lies 42 meV per atom above another structure of this formula, a measured one (COD 1540010) in space group P3_121."]}, "run_times": {"this_property": ["r²SCAN relaxation in a fixed cell, 6 runs (16 atoms, 162 k-points): from 11 s (1 step) to 33 s (4 steps) on 16 vCPUs, summing to 1.9 min.", "r²SCAN single point with band energies, 3 runs (16 atoms): from 24 s (36 k-points, bands at 24 k-points) to 29 s (32 k-points, bands at 38 k-points) on 4 vCPUs (AMD EPYC), summing to 82 s.", "Together these used 35 vCPU-minutes."]}}